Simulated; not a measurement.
{"material": "amorphous As₅Te₈₀Se₁₅", "nominal_atomic_percent": {"As": 5.0, "Se": 15.0, "Te": 80.0}, "how_its_cells_were_made": "A learned potential (a NEP) cooled 6 melts of about 100 atoms (starting temperature 1200 K) at 0.7 K/ps, under 0.3 GPa, and another, PET-MAD, annealed them. VASP, in r²SCAN+rVV10 without spin, then relaxed each glass's atoms and volume at 0 K. The melts were cooled under a load, which was chosen to bring six trial glasses near their measured densities. So fast a quench leaves more disorder than a real glass has, and the composition may really crystallise or unmix.", "cell": "Number 2 of 6. One cell's values scatter about the glass's.", "atoms_in_the_cell": {"As": 6, "Se": 15, "Te": 81}, "structure": {"method": "A learned potential's quench, last relaxed in r²SCAN+rVV10 by our DFT code.", "cubic_cell_side_angstrom": 15.321, "positions_angstrom": {"As": [[4.85, 0.88, 4.74], [2.79, 14.08, 6.39], [9.35, 8.45, 4.6], [14.25, 3.27, 7.02], [12.01, 14.4, 13.65], [6.93, 4.36, 11.11]], "Se": [[11.25, 9.84, 1.93], [6.94, 6.51, 12.29], [14.48, 0.89, 6.76], [2.39, 0.87, 5.34], [5.46, 2.33, 6.57], [12.09, 1.46, 14.14], [5.74, 5.06, 9.2], [10.99, 0.41, 2.12], [7.9, 6.78, 1.17], [10.22, 10.65, 5.02], [2.54, 14.29, 8.79], [2.64, 11.07, 4.66], [14.43, 3.82, 4.67], [5.18, 14.14, 5.91], [6.1, 14.79, 10.29]], "Te": [[14.76, 13.8, 11.58], [12.99, 8.64, 8.2], [2.57, 0.27, 1.19], [2.97, 5.39, 11.68], [6.99, 0.89, 13.0], [10.19, 3.65, 2.2], [5.99, 11.45, 8.27], [9.13, 12.54, 11.41], [2.43, 12.94, 2.55], [8.33, 13.02, 7.76], [5.58, 3.44, 1.69], [1.6, 8.72, 13.77], [7.88, 1.15, 0.32], [7.83, 13.5, 3.21], [5.75, 13.52, 13.9], [1.22, 2.58, 10.15], [13.45, 13.22, 0.28], [7.82, 0.9, 4.03], [14.72, 3.48, 1.02], [9.96, 2.89, 14.73], [4.29, 8.16, 2.15], [9.84, 0.54, 10.19], [7.87, 4.33, 7.44], [6.96, 8.26, 5.67], [0.88, 10.96, 7.95], [10.35, 6.28, 12.49], [13.92, 12.57, 7.13], [3.29, 7.39, 5.46], [7.86, 10.47, 2.15], [9.93, 0.84, 6.02], [7.92, 10.15, 14.65], [12.55, 5.52, 13.94], [2.53, 7.19, 8.17], [0.27, 0.91, 12.82], [6.29, 5.2, 3.71], [1.81, 12.46, 11.38], [10.45, 13.25, 2.07], [1.2, 4.5, 13.8], [14.67, 6.43, 7.99], [14.33, 4.77, 11.91], [1.67, 8.71, 1.55], [12.52, 0.74, 4.14], [6.91, 5.22, 14.76], [4.29, 4.38, 5.5], [5.22, 10.69, 14.34], [1.42, 3.86, 7.64], [10.54, 6.26, 1.61], [14.12, 6.37, 4.84], [0.25, 13.86, 4.06], [13.57, 9.18, 2.82], [5.09, 3.04, 12.58], [10.81, 6.93, 6.27], [5.51, 14.43, 1.2], [10.44, 11.32, 7.59], [3.42, 5.02, 0.68], [10.58, 3.14, 10.8], [7.4, 1.33, 9.11], [11.69, 11.86, 10.58], [3.7, 0.87, 10.05], [14.62, 10.03, 10.01], [10.31, 3.62, 5.8], [9.73, 13.13, 14.25], [5.14, 10.69, 3.06], [13.28, 2.42, 10.25], [3.32, 9.53, 9.28], [7.42, 8.86, 8.32], [11.4, 9.28, 14.68], [1.57, 4.22, 2.6], [13.51, 12.0, 4.5], [5.6, 11.27, 11.17], [14.81, 0.73, 2.29], [13.59, 10.91, 14.15], [1.13, 8.99, 4.53], [12.27, 0.43, 8.19], [2.69, 15.29, 13.75], [2.01, 11.47, 13.96], [9.3, 6.46, 8.57], [13.71, 6.46, 1.94], [8.23, 9.81, 11.43], [4.15, 7.62, 12.92], [11.14, 8.9, 11.54]]}}, "density": {"method": "The volume that VASP's r²SCAN+rVV10 gave after the learned potential's quench.", "known_error": "It was about 4% under the measured density in 32 chalcogenide glasses and films.", "g_per_cm3": 5.53}, "thermal_conductivity": {"method": "Calculated by the harmonic theory of Allen and Feldman, in r²SCAN+rVV10 without spin, by our plane-wave PAW DFT code. That relaxed the cell's atoms again at its volume, to 0.003 eV/Å, and found its force constants by perturbation theory, at 300 eV and Γ. They were interpolated to 4×4×4 wavevectors. The long-ranged forces of the Born charges are left out in this cell, where the filled and empty levels at that k-point, which may be a defect's, lie within 0.5 eV, and the levels there are smeared by 0.05 eV. A mode's diffusivity sums its couplings to the others by the heat flux, and we gave that sum's delta function a Gaussian's standard deviation of 0.26 meV, which is four spacings of the lower half of the modes. The modes have Bose–Einstein statistics, and the structure is frozen at every temperature. Anharmonicity, the long free paths of sound waves, any electrons' heat and a film's interfaces are left out.", "known_error": "It usually reads low, and it failed its check on changes. For about 35 chalcogenide glasses and films at room temperature, it gave a median of about 0.75 of the measured value, and 0.6 to 1.15 for eight in ten. Most bulk selenides read about 0.7, as did Ge₂Sb₂Te₅, the best-measured film, while one laboratory's films and two Te-rich glasses mostly read high. It followed the changes among bulk Ge–Ga–Se glasses, but among like tellurides it did worse than assuming none. Other temperatures are unchecked, and many such glasses soften or crystallise below 600 K.", "cautions": ["Some of these results are doubtful; see the notes after them."], "at_300_k_w_per_m_k": 0.145, "along_x_y_and_z_at_300_k_w_per_m_k": [0.151, 0.144, 0.138], "by_temperature_w_per_m_k": {"100 K": 0.137, "150 K": 0.142, "200 K": 0.143, "250 K": 0.144, "300 K": 0.145, "400 K": 0.145, "500 K": 0.145, "600 K": 0.145}, "notes_on_the_results": {"cautions": ["In this cell, some interpolated modes away from Γ are imaginary, and are left out."]}}, "run_times": ["r²SCAN+rVV10 relaxation, perturbation theory and Allen–Feldman sums in our DFT code (102 atoms): 4,104 s on 16 vCPUs (AMD EPYC)."]}